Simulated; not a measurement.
{"formula": "Na4Au2AsP", "space_group": "Amm2", "property": "Bader charges", "method": {"name": "r²SCAN, with Bader's analysis of the density", "program": "our DFT code", "known_error": "In our tests on over 100 crystals, our DFT code's and VASP's mean charges of an element differed by 0.01 e in the median, and by about 0.3 e at most, in perchlorates, where our DFT code's match a calculation with all the electrons."}, "notes": ["A Bader charge is not an oxidation state: in a salt it's usually smaller, and in an alloy it also counts how the atoms share the space.", "Our own script averages the atoms' charges, and gives any maximum of the density on a bond between two like atoms of a non-metal or metalloid to those atoms.", "The values leave out spin–orbit coupling.", "The remaining notes are on the crystal's structure and ground state.", "With spin–orbit coupling a gap in r²SCAN is usually too narrow, so it needn't be nearer the real one than the gap without."], "values": {"mean_charges_e": {"Na": 0.82, "Au": -0.59, "As": -1.08, "P": -1.04}, "mean_basin_volumes_Å3": {"Na": 10.1, "Au": 31.1, "As": 37.7, "P": 34.9}}, "structure": {"cell": {"a": 5.741, "b": 8.718, "c": 6.989}, "sites": [["Na", "4d", 0, 0.1789, 0], ["Na", "4e", 0.5, 0.1787, 0.3002], ["Au", "4c", 0.25, 0, 0.6603], ["As", "2a", 0, 0, 0.3642], ["P", "2b", 0.5, 0, 0.9346]], "relaxed_in": "r²SCAN", "starting_structure": "a calculated one from the Open Quantum Materials Database"}, "ground_state": {"method": "r²SCAN", "program": "our DFT code", "energy_above_hull_meV_per_atom": 0, "magnetic_order": "none"}, "notes_on_the_results": {"notes": ["The remaining notes are on the crystal's structure and ground state.", "At its size, the gap in r²SCAN is typically 20 to 40% too narrow, by our tests, and can be under half the real one."]}, "run_times": {"this_property": ["Our DFT code, r²SCAN single point with Bader charges (8 atoms, 240 k-points): 27 s on 4 vCPUs (Intel Xeon)."]}}